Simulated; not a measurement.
{"property": "binding energies and charge levels of a defect pair", "host": "zircon, ZrSiO₄", "formula": "ZrSiO4", "space_group": "I4_1/amd", "defect": "Al on a site of Si next to F on a site of O", "symbol": "Al_Si–F_O", "method": "The defects' values and the gaps are calculated by DFT, and not measured. The main ones are the hybrid HSE06's, with PBE0's and r²SCAN's beside them where those were obtained. The program is the DFT code, a plane-wave PAW code, at 420 eV, with one mean-value k-point in each supercell. In every functional the cell is held at r²SCAN's lattice, and the host's sites and the distances between them are r²SCAN's. At each charge r²SCAN relaxed many starts in the small cell (sites, bonds made or broken, spins and random moves), and the best of those in the main cell. HSE06 then relaxed the best few at the charges that might be stable, with further starts where a carrier might settle on one atom. PBE0, whose gap is wider, relaxed HSE06's lowest states again. Charged cells have Kumagai and Oba's correction (Phys. Rev. B 89, 195205), by our own code, with the static permittivity. Band edges are the perfect crystal's in the same functional, a hybrid's from a coarse mesh plus r²SCAN's change to a fine one, and they aren't shifted to the measured gap. As a check of the size, r²SCAN's lowest structures were relaxed again in the large cell. There is no spin–orbit coupling, dispersion term or vibrational energy. Each run's spin is collinear and fixed. Open shells with no net spin were tried only on dangling bonds in a covalent crystal, or where some moments had turned over by themselves. Holes on separate anions were mostly tried only with parallel spins, so their net spin is undecided.", "known_error": "Against 60 measured levels of pairs, most of them in Si and none a deep one in an oxide, this method's HSE06 missed by 0.09 eV on average and by at most 0.42, so close levels or spins may be in the wrong order, and 14 of the 60 came out metastable or at or beyond a band's edge. Against 18 measured binding energies HSE06 missed by 0.21 eV on average and by at most 0.74, nearly always binding too strongly. Other functionals' values weren't checked against measurements. Levels in wide-gap oxides and nitrides are probably less sure, since they move with the share of exact exchange. The large cell moved about 95% of r²SCAN's levels and bindings by 0.09 eV or less, though it tends to move a layered host's further. Searching 61 defects again, with three times the random moves, found a lower state in HSE06 for 5 of them, by 0.2 to 0.5 eV, and at 7 of 183 stable charges.", "definitions": "The two parts are nearest neighbours of their kinds of site, and an interstitial lies beside its partner or on an atom beside it. A binding energy is the separate parts' energy less the pair's, so it's positive where they attract. At a fixed charge the parts share it in the cheapest way that their counted states allow, which may leave a hole (h⁺) or an electron (e⁻) to the crystal. At a given Fermi level each has its own stable charge, and electrons come and go at that level. A neutral defect is the lowest of its neutral state and its charged ones with their carriers given to the crystal, at the band's edge or self-trapped. Each charge has the lowest sites, shape and spin that were found for it, so a level may join states on unlike sites. Levels are thermodynamic. Stable charges, structures and unlabelled values are HSE06's. A level at or just beyond an edge is of a localised state, and may lie inside the real gap, above all where HSE06's is too narrow. Another functional's values are for the same charges, from its own valence band, and may lie outside its own gap. They're left out where no such state was obtained in it, or its lowest isn't counted. A state isn't counted if a carrier has over 30% of its weight spread on the far half of the atoms, so shallow, hydrogen-like levels are missing, and such a donor or acceptor shows as charged across the gap. Nor is one in which the host breaks down at an extreme charge, by joining its anions with more holes than the parts bring or by further atoms leaving their sites, though most that have a milder charge's shape do count, as do most pairs with v_O at +2. Such states weren't searched in full. A state's energy is its cell's less the perfect cell's, with its electrons exchanged at the valence band's top and no reservoir for its atoms. Its nearest atoms are in Å from its middle. An atom's moment is the spin in its share of the cell, which can be a neighbour's dangling bond's. A small v is a vacancy.", "notes_with_values_in_HSE06_unless_they_name_another_method": ["Some of these results are doubtful; see the notes after them."], "band_gap_eV": {"HSE06": 6.45, "PBE0": 7.23, "r2SCAN": 5.24}, "binding_energies": {"at_fixed_charge": [{"reaction": "Al_Si(0) + F_O(+1) → Al_Si–F_O(+1)", "binding_eV": {"HSE06": 0.63, "PBE0": 0.63}}, {"reaction": "Al_Si(-1) + F_O(+1) → Al_Si–F_O(0)", "binding_eV": {"HSE06": 1.04, "PBE0": 1.04, "r2SCAN": 1.04, "r2SCAN_in_the_large_cell": 1.05}}, {"reaction": "Al_Si(-1) + F_O(0) → Al_Si–F_O(-1)", "binding_eV": {"HSE06": 0.7, "PBE0": 0.71, "r2SCAN": 0.76}}], "by_fermi_level_in_HSE06": [{"fermi_level": "the valence band's top", "reaction": "Al_Si(+1) + F_O(+1) + e⁻ → Al_Si–F_O(+1)", "doubt": "Undecided, since in HSE06 it would move by -1.8 eV with the rearranged states that aren't counted.", "binding_eV": {"HSE06": 0.44}}, {"fermi_level": "mid-gap", "reaction": "Al_Si(-1) + F_O(+1) → Al_Si–F_O(0)", "binding_eV": {"HSE06": 1.04}}, {"fermi_level": "the host's own trapped electron's", "reaction": "Al_Si(-1) + F_O(-1) → Al_Si–F_O(-1) + e⁻", "binding_eV": {"HSE06": -0.61}}], "between_neutral_defects_in_HSE06": {"binding_eV": {"HSE06": 6.21}, "with_their_carriers_in_the_crystal": []}, "further_apart_in_r2SCAN": {"charge": 0, "about": "Some pairings beyond nearest neighbours, on the nearest pair's kinds of site, each relaxed once at its spin, with no search. A negative energy means that it's bound more strongly.", "pairings": [{"sites_apart_Å": 3.32, "energy_above_the_nearest_pair_eV": {"r2SCAN": 0.76}}, {"sites_apart_Å": 3.56, "energy_above_the_nearest_pair_eV": {"r2SCAN": 0.77}}, {"sites_apart_Å": 4.01, "energy_above_the_nearest_pair_eV": {"r2SCAN": 0.62}}, {"sites_apart_Å": 4.36, "energy_above_the_nearest_pair_eV": {"r2SCAN": 0.78}}]}}, "stable_charges_in_HSE06": [1, 0, -1], "charge_transition_levels": [{"transition": "(+1/0)", "above_valence_band_eV": {"HSE06": 0.2, "PBE0": 0.58}, "below_conduction_band_in_HSE06_eV": 6.26}, {"transition": "(0/-1)", "above_valence_band_eV": {"HSE06": 6.11, "PBE0": 6.51, "r2SCAN": 5.28}, "below_conduction_band_in_HSE06_eV": 0.34}], "parts_alone": {"Al_Si": {"stable_charges_in_HSE06": [1, 0, -1], "charge_transition_levels": [{"transition": "(+1/0)", "above_valence_band_eV": {"HSE06": 0.19, "PBE0": 0.58}, "below_conduction_band_in_HSE06_eV": 6.26}, {"transition": "(0/-1)", "above_valence_band_eV": {"HSE06": 0.6, "PBE0": 0.99, "r2SCAN": 0.11, "r2SCAN_in_the_large_cell": 0.13}, "below_conduction_band_in_HSE06_eV": 5.85}]}, "F_O": {"stable_charges_in_HSE06": [1, -1], "charge_transition_levels": [{"transition": "(+1/-1)", "above_valence_band_eV": {"HSE06": 5.41, "PBE0": 5.81, "r2SCAN": 4.61, "r2SCAN_in_the_large_cell": 4.61}, "below_conduction_band_in_HSE06_eV": 1.04}], "levels_of_metastable_charges_between": [{"transition": "(+1/0)", "above_valence_band_eV": {"HSE06": 5.78, "PBE0": 6.17, "r2SCAN": 4.99, "r2SCAN_in_the_large_cell": 4.99}, "below_conduction_band_in_HSE06_eV": 0.68}, {"transition": "(0/-1)", "above_valence_band_eV": {"HSE06": 5.05, "PBE0": 5.45, "r2SCAN": 4.23, "r2SCAN_in_the_large_cell": 4.23}, "below_conduction_band_in_HSE06_eV": 1.4}]}}, "states": [{"method": "HSE06", "charge": 2, "stable_for_fermi_levels_eV": null, "net_spin_μB": 2, "structure": "One Al lies on a 4-fold site of Si, with 3 O at 1.68 to 1.80 Å and 1 F at 1.73 Å. One F lies on a 3-fold site of O, with 1 Al at 1.73 Å, 2 Zr at 2.25 to 2.53 Å and 8 O at 2.52 to 2.90 Å. Those two atoms are 1.73 Å apart. Its largest moments, in μB, are 0.84 on O and 0.76 on O.", "energy_eV": {"HSE06": -142.441}, "of_which_Kumagai_Oba_correction_eV": 0.458}, {"method": "HSE06", "charge": 1, "stable_for_fermi_levels_eV": [0.0, 0.2], "net_spin_μB": 1, "structure": "One Al lies on a 4-fold site of Si, with 3 O at 1.68 to 1.79 Å and 1 F at 1.73 Å. One F lies on a 3-fold site of O, with 1 Al at 1.73 Å, 2 Zr at 2.23 to 2.49 Å and 8 O at 2.48 to 2.88 Å. Those two atoms are 1.73 Å apart. Its largest moments, in μB, are 0.84 on O.", "energy_eV": {"HSE06": -142.713}, "of_which_Kumagai_Oba_correction_eV": 0.117, "nearest_atoms": ["Al 0.07 0.70 0.51", "F -0.07 -0.70 -0.51", "O 1.20 0.57 1.75", "O -0.07 1.82 -0.74", "O -1.34 0.59 1.61", "Zr -0.09 -2.87 -1.00", "O -0.10 -1.52 -2.85", "Zr -0.09 0.66 -2.59", "O 1.12 -2.73 0.92", "O -1.30 -2.74 0.91", "O 1.98 0.54 -2.05", "O -2.16 0.54 -2.05"], "next_state_found": {"method": "HSE06", "higher_by_eV": {"HSE06": 0.1}, "net_spin_μB": 1, "structure": "One Al lies on a 4-fold site of Si, with 3 O at 1.68 to 1.78 Å and 1 F at 1.72 Å. One F lies on a 3-fold site of O, with 1 Al at 1.72 Å, 2 Zr at 2.21 to 2.48 Å and 6 O at 2.47 to 2.80 Å. Those two atoms are 1.72 Å apart. Its largest moments, in μB, are 0.79 on O."}}, {"method": "HSE06", "charge": 0, "stable_for_fermi_levels_eV": [0.2, 6.11], "net_spin_μB": 0, "structure": "One Al lies on a 4-fold site of Si, with 3 O at 1.70 to 1.71 Å and 1 F at 1.76 Å. One F lies on a 3-fold site of O, with 1 Al at 1.76 Å, 2 Zr at 2.22 to 2.44 Å and 8 O at 2.48 to 2.86 Å. Those two atoms are 1.76 Å apart.", "energy_eV": {"HSE06": -142.517}, "of_which_Kumagai_Oba_correction_eV": 0, "nearest_atoms": ["Al 0.00 0.69 0.54", "F 0.00 -0.69 -0.54", "O 1.27 0.58 1.68", "O -1.27 0.58 1.68", "O 0.00 1.80 -0.75", "Zr 0.00 -2.86 -1.02", "Zr 0.00 0.65 -2.58", "O 0.00 -1.52 -2.88", "O -1.20 -2.74 0.89", "O 1.21 -2.74 0.89", "O -2.07 0.54 -2.08", "O 2.07 0.54 -2.08", "Zr 0.00 0.56 3.49"]}, {"method": "HSE06", "charge": -1, "stable_for_fermi_levels_eV": [6.11, 6.45], "net_spin_μB": 1, "structure": "One F lies on a 3-fold site of O, with 1 Al at 1.74 Å, 2 Zr at 2.25 to 2.36 Å and 8 O at 2.45 to 2.89 Å. One Al lies on a 4-fold site of Si, with 3 O at 1.70 to 1.71 Å and 1 F at 1.74 Å. Those two atoms are 1.74 Å apart. Its largest moments, in μB, are 0.72 on Zr.", "energy_eV": {"HSE06": -136.407}, "of_which_Kumagai_Oba_correction_eV": 0.123, "nearest_atoms": ["F 0.00 -0.67 0.56", "Al 0.00 0.67 -0.56", "O 0.00 1.78 0.73", "O -1.26 0.53 -1.69", "O 1.27 0.54 -1.69", "Zr 0.00 -2.87 1.00", "Zr 0.00 0.58 2.56", "O 0.00 -1.54 2.92", "O 2.08 0.49 2.07", "O -2.08 0.49 2.07", "O -1.23 -2.79 -0.96", "O 1.23 -2.79 -0.96", "Zr 0.00 0.51 -3.51"], "next_state_found": {"method": "HSE06", "higher_by_eV": {"HSE06": 0.17}, "net_spin_μB": 1, "structure": "One Al lies on a 4-fold site of Si, with 3 O at 1.69 to 1.71 Å and 1 F at 1.76 Å. One F lies on a 3-fold site of O, with 1 Al at 1.76 Å, 2 Zr at 2.21 to 2.44 Å and 6 O at 2.49 to 2.85 Å. Those two atoms are 1.76 Å apart. Its largest moments, in μB, are 0.70 on Zr."}}], "search": {"charges_tried": [-6, -5, -4, -3, -2, -1, 0, 1, 2], "r2SCAN_relaxations_in_the_small_cell": 456, "r2SCAN_relaxations_in_the_main_cell": 47, "HSE06_relaxations": 26}, "host_crystal": {"lattice": "relaxed in r²SCAN", "primitive_cell_Å": ["3.3118 3.3118 2.9941", "-3.3118 -3.3118 2.9941", "3.3118 -3.3118 -2.9941"], "atoms_Å": ["Zr 0.0000 -1.6559 0.7485", "Zr 3.3118 -1.6559 2.2456", "Si 3.3118 -1.6559 -0.7485", "Si 0.0000 -1.6559 3.7426", "O 3.3118 -2.8747 -1.8211", "O 0.0000 -0.4371 4.8152", "O 1.2188 -1.6559 2.6700", "O 2.0930 -1.6559 0.3241", "O 0.0000 -3.7489 1.1729", "O 3.3118 0.4371 1.8211", "O -1.2188 -1.6559 2.6700", "O 4.5306 -1.6559 0.3241"], "static_permittivity_in_r2SCAN_xx_yy_zz": [12.6, 12.6, 11.9], "supercells": {"small": {"atoms": 96, "nearest_image_Å": 11.1}, "main": {"atoms": 180, "nearest_image_Å": 13.8, "matrix": [[-3, -2, -2], [2, 0, -1], [0, -1, 2]], "k_point": [0.23, -0.23, -0.25]}, "large": {"atoms": 360, "nearest_image_Å": 16}}}, "notes_on_the_results": {"notes_with_values_in_HSE06_unless_they_name_another_method": ["As the cell gives it, Al_Si–F_O would also take the charge -3 within 0.3 eV of the conduction band. That isn't counted, as those electrons may be the host's own, and so may those of any level as near to that band.", "Al_Si(+2) has a state in which atoms of the host have joined or left their sites to take the further holes, which isn't counted. It would lie under the less positive charges for a Fermi level below 0.87 eV.", "F_O(-1) has more of the host's atoms off their sites than at +1, so its further carriers may be held by the rearranged host as much as by the defect.", "In HSE06 the host traps an electron by itself, 0.09 eV from the band's edge, so a further one that a defect holds no more than 0.05 eV deeper isn't counted."]}, "run_times": ["search of many r²SCAN relaxations, four at a time, in the small cell, 12 runs (96 atoms): 814 to 2,333 s each on 16 vCPUs (AMD EPYC).", "r²SCAN relaxation, in the main cell, 52 runs: 53 to 475 s each on 8 vCPUs (AMD EPYC, Intel Xeon).", "HSE06 band edges, in the primitive cell (12 atoms): 13 s on 32 vCPUs (AMD EPYC).", "r²SCAN band edges, in the primitive cell, 2 runs (12 atoms): 6 to 14 s each on 32 vCPUs (AMD EPYC).", "HSE06 relaxation, in the main cell, 27 runs: 6 to 26 s each on one H100.", "r²SCAN relaxation, in the large cell, 7 runs: 5 to 12 s each on one H100.", "PBE0 relaxation, in the main cell, 7 runs: 6 to 11 s each on one H100.", "PBE0 band edges, in the primitive cell (12 atoms): 22 s on 32 vCPUs (AMD EPYC)."]}